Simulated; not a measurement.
{"formula": "La6In2N", "space_group": "Fm-3m", "property": "relaxed structure and formation energy", "method": {"name": "r²SCAN", "program": "dft", "known_error": "On alloys and other crystals with few anions or none in our tests, it missed measured formation enthalpies by 0.05 eV per atom and volumes by 1.5% on average. Its competing phases and elements may have used any of our builds. Put on one zero, their energies agreed within 0.13 meV per atom in nine of ten, but about one magnetic run in fifty ended in another state."}, "notes": ["A learned potential took the relaxation's first steps, and DFT finished it. No distortion of lower symmetry was looked for, except any that an order of spins or orbitals brings, so the crystal may be unstable against one.", "The states at the Fermi level are averaged over about 0.1 eV.", "The formation energy is relative to double hcp La, tetragonal In and N₂ molecules."], "values": {"formation_energy_eV_per_atom": -0.695, "cohesive_energy_eV_per_atom": 4.38, "band_gap_eV": 0.0, "states_at_fermi_level_per_eV_per_atom": 0.45, "unenhanced_sommerfeld_coefficient_mJ_per_K2_per_mol_of_atoms": 1.07, "density_g_per_cm3": 6.53, "volume_Å3_per_atom": 30.45, "magnetic_order": "antiferromagnetic", "kind_of_order_is_decided_in_this_method": true, "net_moment_μB_per_formula_unit": 0.0, "dimensions_of_bonding": 3, "is_polar": false, "nearest_neighbours_Å": {"La–N": 2.51, "La–In": 3.65}, "neighbours": {"La": "1 N at 2.51 Å, 8 La (4 at 3.55 and 4 at 3.74 Å) and 4 In at 3.65 Å", "In": "12 La at 3.65 Å [cuboctahedron]", "N": "6 La at 2.51 Å [NLa₆ octahedron]"}, "energy_above_hull_meV_per_atom": null}, "structure": {"cell": {"a": 10.311}, "sites": [["La", "24e", 0.2438, 0, 0], ["In", "8c", 0.25, 0.25, 0.25], ["N", "4a", 0, 0, 0]], "relaxed_in": "r²SCAN", "before_relaxation": {"source": "a calculated one from the Alexandria database", "space_group": "Fm-3m", "cell": {"a": 10.293}, "sites": [["La", "24e", 0.243, 0, 0], ["In", "8c", 0.25, 0.25, 0.25], ["N", "4a", 0, 0, 0]]}}, "notes_on_the_results": {"notes": ["The energy above the hull has no value, since the competing phases weren't searched for spins that no one atom holds, which could lower them too. Nor were the elements, so the formation energy may be too low. The crystal's state without spin lies at least 63 meV per atom above the hull, by our list of measured and predicted phases in the same method, and perhaps much more.", "The spin density's absolute value adds up to 1.81 μB per formula unit, and the moments within atomic spheres, without their signs, to 0.18. Before it's relaxed, this state lies 5.3 meV per atom below the one without spin, and 5.3 on a finer k-mesh. Another pattern of the spins is too close in energy to rank, so the pattern is in doubt, and with it the bands near the Fermi level. DFT often gives a metal weak moments that the real one lacks, so this one's may not be real.", "In its magnetic order, a distortion strains the crystal by up to 1.8% and shifts atoms by up to 0.06 Å, which is averaged out in the structure that is given. Before that averaging, 1/3 of La has 1 N at 2.50 Å and 2/3 has 1 N at 2.52 Å."]}, "run_times": {"relaxation_and_ground_state": ["The learned potential PET-MAD, first guess at the structure, which DFT may not use (9 atoms): 11 s on 4 vCPUs (Intel Xeon).", "r²SCAN single point, 10 runs: from 4 s (9 atoms, 5×5×5 k-mesh, light settings) to 48 s (18 atoms, 64 k-points, spin-polarised, light settings) on 4 vCPUs, summing to 2.6 min.", "r²SCAN single point, 2 runs (18 atoms, 64 k-points, spin-polarised, light settings): 10 to 17 s each on 16 vCPUs (AMD EPYC).", "r²SCAN relaxation (9 atoms, 5×5×5 k-mesh, 4 steps): 8 s on 4 vCPUs (AMD EPYC).", "r²SCAN single point, 18 runs: from 4 s (9 atoms, 4×4×4 k-mesh, light settings) to 22 min (18 atoms, 512 k-points, spin-polarised) on 4 vCPUs (Intel Xeon), summing to 47 min.", "r²SCAN relaxation (18 atoms, 72 k-points, spin-polarised, 5 steps): 2.2 min on 4 vCPUs (Intel Xeon).", "r²SCAN single point with band energies (18 atoms, 216 k-points, bands at 66 k-points, spin-polarised): 4.6 min on 4 vCPUs (Intel Xeon).", "Together these used 3.9 vCPU-hours."]}}